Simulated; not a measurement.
{"formula": "BaCuCrF7", "space_group": "Cc", "property": "relaxed structure and formation energy", "method": {"name": "r²SCAN+U (U = 1 eV on Cr)", "program": "dft", "known_error": "On oxides and halides with a U in our tests, it missed measured formation enthalpies by 0.03 eV per atom and volumes by 1% on average. Its competing phases and elements may have used any of our builds. Put on one zero, their energies agreed within 0.13 meV per atom in nine of ten, but about one magnetic run in fifty ended in another state."}, "notes": ["DFT took every step of the relaxation. No distortion of lower symmetry was looked for, except any that an order of spins or orbitals brings, so the crystal may be unstable against one.", "The hull is built from a list of measured and predicted phases of these elements, in the same method. Most of those were relaxed by a learned potential and then loosely by DFT, which in a few left the potential's cell as it was.", "The energies of the metals with a U, and of O₂, F₂ and Cl₂, each have a shift that is fitted to measured formation enthalpies.", "In our tests on fluorides of Cr and Co, the method favoured the metal's higher valence by about 0.2 eV per metal atom, which bears on the energy above the hull.", "A label such as F1 counts that element's sites, in the structure's order.", "The formation energy is relative to bcc Ba, fcc Cu, Cr's fitted energy and F₂'s fitted energy.", "r²SCAN+U can choose the wrong magnetic order, or give one to a crystal that really has none."], "caution": "Some of these results are doubtful; see the notes after them.", "structure": {"cell": {"a": 10.661, "b": 10.007, "c": 5.553, "beta": 118.68}, "sites": [["Ba", "4a", 0, 0.1822, 0], ["Cu", "4a", 0.1854, 0.404, 0.6214], ["Cr", "4a", 0.3132, 0.1119, 0.8563], ["F", "4a", 0.0056, 0.316, 0.5121], ["F", "4a", 0.1239, 0.4246, 0.2226], ["F", "4a", 0.1285, 0.0483, 0.7382], ["F", "4a", 0.2612, 0.2714, 0.9744], ["F", "4a", 0.2628, 0.1994, 0.5212], ["F", "4a", 0.3685, 0.4594, 0.722], ["F", "4a", 0.3693, 0.0439, 0.224]], "relaxed_in": "r²SCAN+U (U = 1 eV on Cr)", "before_relaxation": {"source": "a calculated one from the Open Quantum Materials Database", "space_group": "Cc", "cell": {"a": 10.485, "b": 9.765, "c": 5.452, "beta": 118.56}, "sites": [["Ba", "4a", 0, 0.1847, 0], ["Cu", "4a", 0.1866, 0.4006, 0.6236], ["Cr", "4a", 0.3155, 0.112, 0.862], ["F", "4a", 0.0036, 0.3045, 0.5082], ["F", "4a", 0.1232, 0.4256, 0.2238], ["F", "4a", 0.1297, 0.0456, 0.7448], ["F", "4a", 0.2584, 0.2724, 0.9838], ["F", "4a", 0.262, 0.1953, 0.5152], ["F", "4a", 0.3764, 0.4577, 0.7339], ["F", "4a", 0.3794, 0.0463, 0.2405]]}}, "values": {"formation_energy_eV_per_atom": -3.072, "energy_above_hull_meV_per_atom": 13, "band_gap_eV": 1.14, "gap_is_direct": true, "least_direct_gap_eV": 1.14, "density_g_per_cm3": 4.93, "volume_Å3_per_atom": 12.99, "magnetic_order": "ferrimagnetic", "kind_of_order_is_decided_in_this_method": true, "net_moment_μB_per_formula_unit": 2.0, "dimensions_of_bonding": 3, "is_polar": true, "nearest_neighbours_Å": {"Cu–F": 1.84, "Cr–F": 1.86, "Ba–F": 2.67}, "neighbours": {"Ba": "12 F at 2.67 to 3.12 Å [BaF₁₂ anticuboctahedron; 2 more F at 3.70 to 3.78 Å]", "Cu": "6 F at 1.84 to 2.37 Å [CuF₆ octahedron, uneven bonds, angles 70 to 107°]", "Cr": "6 F at 1.86 to 1.95 Å [CrF₆ octahedron, angles 86 to 97°]", "F1": "1 Cu at 1.92 Å, 1 Cr at 1.94 Å (Cu–F–Cr 131°) and 2 Ba at 3.05 and 3.12 Å", "F2": "2 Cu at 2.00 and 2.01 Å (115° apart) and 1 Ba at 2.75 Å", "F3": "1 Cr at 1.86 Å and 2 Ba at 2.68 and 2.78 Å", "F4 and F5": "1 Cr at 1.89 to 1.91 Å, 1 Cu at 2.18 to 2.37 Å (Cr–F–Cu 98 to 104°) and 2 Ba at 2.84 to 2.99 Å", "F6": "1 Cu at 1.84 Å and 2 Ba at 2.67 and 2.69 Å", "F7": "2 Cr at 1.94 and 1.95 Å (133° apart) and 1 Ba at 3.12 Å"}, "shortest_distances_of_other_pairs_Å": {"Cu–Cr": 3.22, "Cu–Cu": 3.38, "Cr–Cr": 3.57, "Ba–Cr": 3.76, "Ba–Cu": 3.77}, "lowest_mixture_of_other_formulas": [{"formula": "BaCrF5", "space_group": "P2_12_12_1", "share_of_atoms": 0.7, "formation_energy_eV_per_atom": -3.615, "structure_is_from": "the Materials Project"}, {"formula": "CuF2", "space_group": "P2_1/c", "share_of_atoms": 0.3, "formation_energy_eV_per_atom": -1.847, "structure_is_from": "the Materials Project"}], "energy_above_that_mixture_meV_per_atom": 13}, "notes_on_the_results": {"notes": ["Through its 12 F, Ba shares faces with 1 Cu and 1 Cr, edges with 4 Ba, 2 Cu and 2 Cr, and corners with 2 Ba, 3 Cu and 3 Cr. Through its 6 F, Cu shares a face with 1 Ba, edges with 2 Ba and 1 Cr, and corners with 3 Ba, 2 Cu (Cu–F–Cu 115°) and 1 Cr. Through its 6 F, Cr shares a face with 1 Ba, edges with 2 Ba and 1 Cu, and corners with 3 Ba, 1 Cu and 2 Cr (Cr–F–Cr 133°).", "Another structure of this formula, one built by analogy with a form of BaCuFeF₇, in space group C2, lies 11 meV per atom below the crystal. That structure has a formation energy of −3.082 eV per atom and 13.0 Å³ per atom, and is listed with 20 atoms in its primitive cell. On its own mesh of k-points, that structure's gap is 1.2 eV in r²SCAN+U (a full calculation may find another magnetic order, and a gap that differs by about 1 eV).", "Occupations of the d shells' natural orbitals, out of 1 for each spin, with U = 1 eV on Cr: Cr, majority 0.98, 0.97 × 2, 0.25, 0.24 and minority 0.20, 0.19, 0.09 × 2, 0.08.", "The band gap is direct, at the zone-boundary point k = (0, 1, 0). Both edges of the gap belong to the majority spin. The valence bands are as high at the zone-boundary point k = (0.5, 0.5, 0), to within 0.01 eV. Here k is in the reciprocal axes of the conventional cell.", "The crystal has moments on Cu, which has no U, and in our tests on such compounds the gap in r²SCAN+U was typically a third of HSE06's."]}, "run_times": {"relaxation_and_ground_state": ["The learned potential PET-OMat, first guess at the structure, which DFT may not use (20 atoms): 14 s on 4 vCPUs (AMD EPYC).", "r²SCAN+U single point, 14 runs (20 atoms): from 13 s (36 k-points, light settings) to 34 s (48 k-points, spin-polarised, light settings) on 4 vCPUs (AMD EPYC), summing to 5.6 min.", "r²SCAN+U single point, 34 runs (spin-polarised): from 13 s (20 atoms, 36 k-points, light settings) to 1.9 min (40 atoms, 80 k-points) on 16 vCPUs (AMD EPYC), summing to 15 min.", "r²SCAN+U relaxation, 7 runs (spin-polarised): from 15 s (20 atoms, 24 k-points, 6 steps) to 50 s (40 atoms, 24 k-points, 6 steps) on 16 vCPUs (AMD EPYC), summing to 3.2 min.", "r²SCAN+U single point with band energies, 2 runs (20 atoms, 160 k-points, spin-polarised): 54 s (bands at 52 k-points) and 82 s (bands at 109 k-points) on 16 vCPUs (AMD EPYC).", "Together these used 5.7 vCPU-hours."]}}